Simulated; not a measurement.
{"material": "monolayer antimonene on PtTe", "family": "contacts to monolayer semiconductors", "design": {"channel": "antimonene", "contact": "PtTe", "face": null}, "system": "monolayer antimonene on PtTe", "channel": "antimonene", "contact": "PtTe", "contact_structure": "rhombohedral", "contact_face": "(0001)", "method": "One unstrained sheet on a slab of the contact, relaxed in r²SCAN+rVV10 by our DFT code, with 0.1 eV of Gaussian smearing, from a structure that the learned potential PET-MAD had chosen and relaxed. The free sheet's HSE06 band edges, with spin–orbit shifts from r²SCAN in VASP, are placed by the electrostatic potential at the sheet's innermost atoms. The values are the cells' weighted mean.", "check_against_measurements": {"summary": "Against published spectra of 18 monolayers on clean conductors (such as those of Bruix et al.), hole barriers were 0.20 eV off (root mean square, and 0.64 at worst), and the change from one channel to another 0.13 eV off, while three monolayer transistors' electron barriers (Xing et al. and Liu et al.) were 0.16 to 0.63 eV under the calculated ones. The change from one contact to another is much less sure: in those spectra it was 0.23 eV off, no better than predicting no change (0.20), and in devices, mostly of thicker flakes that were calculated as one sheet, it was 0.34 eV off against 0.42, a gain that rests on one laboratory's series, with only 5 of 14 large calculated changes measured at half their size or more. One more measured contact gave no result, as its relaxation didn't settle. A later comparison, with one spectrum each of MoSSe, WSSe, PtTe₂, phosphorene, arsenene and PbI₂ (such as that of Sakano et al.), was worse: their hole barriers were 0.38 eV off (0.73 for phosphorene), and a change of channel 0.41 eV, against 0.73 for predicting none. Beyond those, only the dichalcogenides of Mo and W, PtSe₂, InSe and GaSe were compared. The other properties, the metallic compounds and most of the other contacts weren't.", "properties": {"electron barrier": {"bar": "missed, with an error of 0.23 eV in a change of contact in spectra, against 0.20 for predicting no change, though it met the bar in devices and, over all the spectra, for a change of channel", "least_change_taken_as_resolved": "0.45 eV"}, "hole barrier": {"bar": "missed, with an error of 0.23 eV in a change of contact in spectra, against 0.20 for predicting no change, though it met the bar in devices and, over all the spectra, for a change of channel", "least_change_taken_as_resolved": "0.45 eV"}}, "failed": {"a barrier's change between two contacts, against spectra": "an error in a change of 0.23 eV, against a bar of 0.40 and 0.20 for predicting no change, though it beat that against devices"}}, "limits": "This is an ideal, clean and static contact to an undoped sheet, unlike a metal that is evaporated straight onto one. The free sheet's edges are moved rigidly, which leaves out the contact's screening of the gap and the mixing of their states. Barriers read from transistors can be far lower. Only pure Fe, Co and Ni have spin, and no charge density wave is looked for, though a contact's free top layer can relax into one. The sheet can shift one thin slab's work function by up to about 0.3 eV.", "caution": "Some of these results are doubtful; see the notes after them.", "definitions": "The electron barrier is the sheet's conduction edge less the Fermi level, and the hole barrier the Fermi level less its valence edge. The spacing is between the two facing planes of atoms. The work of separation parts the two without letting either relax.", "free_sheet": {"structure": "buckled honeycomb", "lattice_A": [4.071, 4.071], "ionisation_energy_eV": 4.9, "electron_affinity_eV": 3.431}, "values": {"electron_barrier_eV": 1.094, "hole_barrier_eV": 0.376, "work_function_of_slab_underside_eV": 4.763, "vacuum_level_change_on_adding_sheet_eV": -0.225, "rigid_work_of_separation_J_per_m2": 0.4, "spacing_between_outer_planes_A": 3.119}, "cells": [{"contact_thickness": "2 layers", "contact_strains": [0.0275, 0.0275], "area_A2": 14.35, "weight": 0.318, "values": {"electron_barrier_eV": 1.072, "hole_barrier_eV": 0.397, "work_function_of_slab_underside_eV": 4.815, "vacuum_level_change_on_adding_sheet_eV": -0.302, "rigid_work_of_separation_J_per_m2": 0.558, "spacing_between_outer_planes_A": 2.612}, "largest_force_eV_per_A": 0.009, "structure_from_learned_potential": {"cell_A": [[4.071, 0.0, 0.0], [-2.035, 3.525, 0.0], [0.0, 0.0, 28.735]], "symbols": ["Sb", "Sb", "Te", "Pt", "Pt", "Te", "Te", "Pt", "Pt", "Te"], "positions_A": [[0.006, 4.712, 20.087], [2.042, 5.888, 21.735], [0.004, 0.012, 17.428], [0.005, 2.362, 16.25], [2.041, 1.188, 14.81], [0.006, 0.014, 13.627], [0.0, 2.35, 10.802], [2.035, 1.175, 9.612], [0.0, 0.0, 8.155], [0.0, 2.35, 7.0]]}, "structure_after_dft": {"cell_A": [[4.071, 0.0, 0.0], [-2.035, 3.525, 0.0], [0.0, 0.0, 28.735]], "symbols": ["Sb", "Sb", "Te", "Pt", "Pt", "Te", "Te", "Pt", "Pt", "Te"], "positions_A": [[0.003, 4.708, 19.993], [2.038, 5.883, 21.61], [0.001, 0.005, 17.381], [0.001, 2.355, 16.203], [2.037, 1.18, 14.777], [0.001, 0.005, 13.598], [0.0, 2.35, 10.882], [2.035, 1.175, 9.697], [0.0, 0.0, 8.26], [0.0, 2.35, 7.101]]}}, {"contact_thickness": "2 layers", "contact_strains": [-0.0128, -0.0128], "area_A2": 172.2, "weight": 0.682, "values": {"electron_barrier_eV": 1.104, "hole_barrier_eV": 0.366, "work_function_of_slab_underside_eV": 4.738, "vacuum_level_change_on_adding_sheet_eV": -0.19, "rigid_work_of_separation_J_per_m2": 0.327, "spacing_between_outer_planes_A": 3.355}, "largest_force_eV_per_A": 0.005, "structure_from_learned_potential": {"cell_A": [[0.0, 14.101, 0.0], [-12.212, -7.051, 0.0], [0.0, 0.0, 30.285]], "symbols": ["Sb", "Sb", "Sb", "Sb", "Sb", "Sb", "Sb", "Sb", "Sb", "Sb", "Sb", "Sb", "Sb", "Sb", "Sb", "Sb", "Sb", "Sb", "Sb", "Sb", "Sb", "Sb", "Sb", "Sb", "Te", "Te", "Te", "Te", "Te", "Te", "Te", "Te", "Te", "Te", "Te", "Te", "Te", "Pt", "Pt", "Pt", "Pt", "Pt", "Pt", "Pt", "Pt", "Pt", "Pt", "Pt", "Pt", "Pt", "Pt", "Pt", "Pt", "Pt", "Pt", "Pt", "Pt", "Pt", "Pt", "Pt", "Pt", "Pt", "Pt", "Te", "Te", "Te", "Te", "Te", "Te", "Te", "Te", "Te", "Te", "Te", "Te", "Te", "Te", "Te", "Te", "Te", "Te", "Te", "Te", "Te", "Te", "Te", "Te", "Te", "Te", "Pt", "Pt", "Pt", "Pt", "Pt", "Pt", "Pt", "Pt", "Pt", "Pt", "Pt", "Pt", "Pt", "Pt", "Pt", "Pt", "Pt", "Pt", "Pt", "Pt", "Pt", "Pt", "Pt", "Pt", "Pt", "Pt", "Te", "Te", "Te", "Te", "Te", "Te", "Te", "Te", "Te", "Te", "Te", "Te", "Te"], "positions_A": [[-16.875, 4.829, 21.389], [-14.755, 5.993, 22.952], [-12.758, 4.835, 21.238], [-10.76, 6.0, 22.945], [-14.764, 8.443, 21.452], [-12.684, 9.545, 23.1], [-16.809, 11.901, 21.707], [-14.742, 13.129, 23.285], [-10.695, 8.406, 21.364], [-8.742, 9.554, 23.128], [-12.762, 11.964, 21.546], [-10.674, 13.111, 23.146], [-14.866, 15.39, 21.511], [-12.736, 16.647, 22.976], [-6.685, 8.331, 21.548], [-4.654, 9.599, 23.142], [-8.685, 11.898, 21.462], [-6.634, 13.021, 23.136], [-10.68, 15.39, 21.4], [-8.69, 16.537, 23.132], [-6.595, 15.398, 21.526], [-4.562, 16.516, 23.236], [-8.612, 18.881, 21.472], [-6.722, 20.113, 23.258], [-0.012, 0.013, 18.111], [-0.949, 3.758, 18.06], [-3.812, 1.08, 18.062], [-6.584, -1.612, 18.079], [-9.367, -4.322, 18.078], [-1.837, 7.554, 18.052], [-4.7, 4.889, 18.03], [-7.548, 2.203, 18.063], [-10.327, -0.564, 18.076], [-2.806, 11.375, 18.103], [-5.584, 8.7, 18.054], [-8.435, 6.028, 18.061], [-11.251, 3.262, 18.105], [-10.643, 5.438, 16.823], [-11.558, -4.895, 16.795], [-2.199, -0.542, 16.824], [-4.995, 10.881, 16.786], [-7.788, 8.174, 16.774], [-0.293, 5.92, 16.771], [-3.142, 3.238, 16.775], [-5.993, 0.559, 16.774], [-8.756, -2.167, 16.763], [-1.234, 9.756, 16.816], [-4.042, 7.056, 16.769], [-6.905, 4.361, 16.774], [-9.728, 1.615, 16.786], [-1.551, 1.612, 15.299], [-2.494, 5.404, 15.268], [-5.343, 2.723, 15.272], [-8.165, 0.006, 15.26], [-10.938, -2.742, 15.265], [-3.423, 9.241, 15.29], [-6.244, 6.525, 15.27], [-9.103, 3.8, 15.294], [-11.91, 1.065, 15.287], [-4.384, -1.052, 15.291], [-7.171, -3.769, 15.262], [-9.989, 7.589, 15.296], [-0.622, 11.937, 15.324], [0.023, -0.009, 14.015], [-0.927, 3.774, 13.986], [-3.747, 1.109, 13.994], [-6.564, -1.595, 13.976], [-9.36, -4.355, 13.98], [-1.887, 7.589, 13.989], [-4.692, 4.884, 13.978], [-7.535, 2.184, 13.984], [-10.351, -0.556, 13.976], [-2.809, 11.419, 14.011], [-5.608, 8.693, 13.984], [-8.44, 5.957, 13.994], [-11.293, 3.249, 14.011], [-10.646, 5.424, 11.09], [-11.586, -4.881, 11.09], [-2.192, -0.542, 11.09], [-5.01, 10.847, 11.09], [-7.828, 8.135, 11.09], [-0.313, 5.966, 11.09], [-3.131, 3.254, 11.09], [-5.949, 0.542, 11.09], [-8.768, -2.169, 11.09], [-1.252, 9.762, 11.09], [-4.071, 7.05, 11.09], [-6.889, 4.339, 11.09], [-9.707, 1.627, 11.09], [-9.081, 3.796, 9.796], [-10.02, 7.593, 9.796], [-0.626, 11.932, 9.796], [-3.444, 9.22, 9.796], [-6.262, 6.508, 9.796], [-10.959, -2.712, 9.796], [-1.566, 1.627, 9.796], [-4.384, -1.085, 9.796], [-7.202, -3.796, 9.796], [-11.899, 1.085, 9.796], [-2.505, 5.424, 9.796], [-5.323, 2.712, 9.796], [-8.141, 0.0, 9.796], [0.0, 0.0, 8.281], [-0.939, 3.796, 8.281], [-3.758, 1.085, 8.281], [-6.576, -1.627, 8.281], [-9.394, -4.339, 8.281], [-1.879, 7.593, 8.281], [-4.697, 4.881, 8.281], [-7.515, 2.169, 8.281], [-10.333, -0.542, 8.281], [-2.818, 11.389, 8.281], [-5.636, 8.678, 8.281], [-8.454, 5.966, 8.281], [-11.272, 3.254, 8.281], [-10.646, 5.424, 7.0], [-11.586, -4.881, 7.0], [-2.192, -0.542, 7.0], [-5.01, 10.847, 7.0], [-7.828, 8.135, 7.0], [-0.313, 5.966, 7.0], [-3.131, 3.254, 7.0], [-5.949, 0.542, 7.0], [-8.768, -2.169, 7.0], [-1.252, 9.762, 7.0], [-4.071, 7.05, 7.0], [-6.889, 4.339, 7.0], [-9.707, 1.627, 7.0]]}, "structure_after_dft": {"cell_A": [[0.0, 14.101, 0.0], [-12.212, -7.051, 0.0], [0.0, 0.0, 30.285]], "symbols": ["Sb", "Sb", "Sb", "Sb", "Sb", "Sb", "Sb", "Sb", "Sb", "Sb", "Sb", "Sb", "Sb", "Sb", "Sb", "Sb", "Sb", "Sb", "Sb", "Sb", "Sb", "Sb", "Sb", "Sb", "Te", "Te", "Te", "Te", "Te", "Te", "Te", "Te", "Te", "Te", "Te", "Te", "Te", "Pt", "Pt", "Pt", "Pt", "Pt", "Pt", "Pt", "Pt", "Pt", "Pt", "Pt", "Pt", "Pt", "Pt", "Pt", "Pt", "Pt", "Pt", "Pt", "Pt", "Pt", "Pt", "Pt", "Pt", "Pt", "Pt", "Te", "Te", "Te", "Te", "Te", "Te", "Te", "Te", "Te", "Te", "Te", "Te", "Te", "Te", "Te", "Te", "Te", "Te", "Te", "Te", "Te", "Te", "Te", "Te", "Te", "Te", "Pt", "Pt", "Pt", "Pt", "Pt", "Pt", "Pt", "Pt", "Pt", "Pt", "Pt", "Pt", "Pt", "Pt", "Pt", "Pt", "Pt", "Pt", "Pt", "Pt", "Pt", "Pt", "Pt", "Pt", "Pt", "Pt", "Te", "Te", "Te", "Te", "Te", "Te", "Te", "Te", "Te", "Te", "Te", "Te", "Te"], "positions_A": [[-16.889, 4.82, 21.296], [-14.75, 5.995, 22.791], [-12.766, 4.832, 21.089], [-10.765, 5.977, 22.784], [-14.761, 8.454, 21.336], [-12.695, 9.544, 22.983], [-16.818, 11.893, 21.606], [-14.754, 13.132, 23.143], [-10.699, 8.407, 21.274], [-8.752, 9.547, 23.025], [-12.756, 11.96, 21.457], [-10.682, 13.112, 23.039], [-14.888, 15.392, 21.395], [-12.758, 16.653, 22.819], [-6.697, 8.328, 21.467], [-4.662, 9.59, 23.027], [-8.691, 11.892, 21.386], [-6.637, 13.014, 23.03], [-10.688, 15.381, 21.304], [-8.696, 16.531, 23.007], [-6.6, 15.382, 21.44], [-4.559, 16.512, 23.103], [-8.612, 18.86, 21.354], [-6.734, 20.093, 23.125], [-0.012, 0.008, 18.055], [-0.947, 3.754, 18.001], [-3.816, 1.074, 18.004], [-6.593, -1.617, 18.012], [-9.372, -4.322, 18.011], [-1.84, 7.549, 17.997], [-4.703, 4.883, 17.968], [-7.551, 2.192, 18.002], [-10.328, -0.572, 18.01], [-2.816, 11.374, 18.047], [-5.594, 8.699, 17.996], [-8.44, 6.02, 18.006], [-11.256, 3.251, 18.048], [-10.648, 5.43, 16.784], [-11.564, -4.899, 16.746], [-2.2, -0.544, 16.783], [-5.001, 10.876, 16.737], [-7.796, 8.167, 16.729], [-0.3, 5.92, 16.724], [-3.142, 3.234, 16.737], [-5.994, 0.554, 16.724], [-8.762, -2.17, 16.701], [-1.243, 9.755, 16.778], [-4.049, 7.054, 16.732], [-6.909, 4.355, 16.735], [-9.731, 1.612, 16.737], [-1.561, 1.611, 15.254], [-2.504, 5.402, 15.23], [-5.344, 2.724, 15.231], [-8.166, 0.008, 15.208], [-10.951, -2.743, 15.214], [-3.429, 9.233, 15.249], [-6.247, 6.518, 15.231], [-9.103, 3.8, 15.251], [-11.918, 1.065, 15.243], [-4.386, -1.056, 15.244], [-7.177, -3.78, 15.212], [-9.996, 7.582, 15.251], [-0.627, 11.932, 15.281], [0.014, -0.012, 13.986], [-0.94, 3.771, 13.95], [-3.757, 1.105, 13.959], [-6.569, -1.602, 13.947], [-9.37, -4.359, 13.95], [-1.892, 7.583, 13.955], [-4.698, 4.882, 13.938], [-7.537, 2.185, 13.949], [-10.357, -0.556, 13.947], [-2.813, 11.41, 13.981], [-5.611, 8.685, 13.947], [-8.443, 5.956, 13.96], [-11.295, 3.247, 13.982], [-10.646, 5.424, 11.164], [-11.586, -4.881, 11.164], [-2.192, -0.542, 11.164], [-5.01, 10.847, 11.164], [-7.828, 8.135, 11.164], [-0.313, 5.966, 11.164], [-3.131, 3.254, 11.164], [-5.949, 0.542, 11.164], [-8.768, -2.169, 11.164], [-1.252, 9.762, 11.164], [-4.071, 7.05, 11.164], [-6.889, 4.339, 11.164], [-9.707, 1.627, 11.164], [-9.081, 3.796, 9.882], [-10.02, 7.593, 9.882], [-0.626, 11.932, 9.882], [-3.444, 9.22, 9.882], [-6.262, 6.508, 9.882], [-10.959, -2.712, 9.882], [-1.566, 1.627, 9.882], [-4.384, -1.085, 9.882], [-7.202, -3.796, 9.882], [-11.899, 1.085, 9.882], [-2.505, 5.424, 9.882], [-5.323, 2.712, 9.882], [-8.141, 0.0, 9.882], [0.0, 0.0, 8.386], [-0.939, 3.796, 8.386], [-3.758, 1.085, 8.386], [-6.576, -1.627, 8.386], [-9.394, -4.339, 8.386], [-1.879, 7.593, 8.386], [-4.697, 4.881, 8.386], [-7.515, 2.169, 8.386], [-10.333, -0.542, 8.386], [-2.818, 11.389, 8.386], [-5.636, 8.678, 8.386], [-8.454, 5.966, 8.386], [-11.272, 3.254, 8.386], [-10.646, 5.424, 7.111], [-11.586, -4.881, 7.111], [-2.192, -0.542, 7.111], [-5.01, 10.847, 7.111], [-7.828, 8.135, 7.111], [-0.313, 5.966, 7.111], [-3.131, 3.254, 7.111], [-5.949, 0.542, 7.111], [-8.768, -2.169, 7.111], [-1.252, 9.762, 7.111], [-4.071, 7.05, 7.111], [-6.889, 4.339, 7.111], [-9.707, 1.627, 7.111]]}}], "notes_on_the_results": {"notes": ["the two cells' spacings differ by over 0.5 Å, so they are bound in unlike ways, and their mean is neither one's", "in the second cell, the atoms of the sheet's lowest plane lie from 3.08 to 3.59 Å over the contact's top plane, and the barriers are means over places that differ by up to 0.05 eV"]}, "run_times": ["starting structure from the learned potential PET-MAD, 2 runs (10 to 128 atoms): 23 to 52 s each on 16 vCPUs (AMD EPYC).", "r²SCAN+rVV10 relaxation in our DFT code (10 atoms): 24 s on 16 vCPUs (AMD EPYC).", "r²SCAN+rVV10 single point in our DFT code (10 atoms): 33 s on 16 vCPUs (AMD EPYC).", "r²SCAN+rVV10 single points on the whole and its two parts in our DFT code (10 atoms): 18 s on 16 vCPUs (AMD EPYC).", "r²SCAN+rVV10 relaxation in our DFT code (128 atoms): 944 s on 60 vCPUs (Intel Xeon).", "r²SCAN+rVV10 single point in our DFT code (128 atoms): 212 s on 60 vCPUs (Intel Xeon).", "r²SCAN+rVV10 single points on the whole and its two parts in our DFT code (128 atoms): 220 s on 60 vCPUs (AMD EPYC)."]}